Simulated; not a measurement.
{"formula": "CdCl2", "space_group": "R-3m", "property": "an insulator's band gap by Slater's half-occupation idea, a semilocal stand-in for GW", "method": {"name": "the DFT-1/2 method, starting from the crystal as relaxed in r²SCAN+rVV10", "program": "VASP 6.6.1; Quantum ESPRESSO 7.5 for the free atoms' tabulated potentials", "run_in": "PBEsol-1/2", "in_general": "Ferreira, Marques and Teles's method (2008) adds to PBEsol the change in an atom's potential on losing half an electron, cut off to give the widest gap. It is self-consistent, without spin–orbit coupling. Against Tran and Blaha's measured gaps (2017), ours average 0.3 eV too wide for 32 semiconductors (at worst 1.0), and too narrow for five wide-gap oxides (0.5), seven wide-gap halides (1.0), and copper(I) oxide and halides (0.9). Quantum ESPRESSO's atomic code gives that change in the potential, and VASP the levels. Our own scripts trim the change, add it to the PAW data, choose the shells and radii, and find the band edges.", "caveats": ["Its base functional and its rule for d shells were kept here partly because the alternatives overshot measured gaps further, and this crystal may have been among those compared."]}, "caution": "Some of these results are doubtful; see the notes after them.", "structure": {"cell": {"a": 3.833, "c": 17.451}, "sites": [["Cd", "3a", 0, 0, 0], ["Cl", "6c", 0, 0, 0.2511]], "relaxed_in": "r²SCAN+rVV10", "starting_structure": "a measured one from the Crystallography Open Database"}, "values": {"band_gap_in_PBEsol-1/2_in_eV": 5.14, "excess_of_the_least_direct_gap_over_the_band_gap_in_PBEsol-1/2_in_eV": 0.13}, "notes_on_the_results": {"notes": ["Band gap in PBEsol-1/2, by VASP, on the structure that r²SCAN+rVV10 gave: 5.14 eV, indirect, from the zone-boundary point k = (0, 0.5, 1) to Γ. The least direct gap is 5.27 eV, at Γ. Here k is in the reciprocal axes of the conventional cell.", "In plain PBEsol, the valence top's projection on the atoms' orbitals is 88% Cl p and 12% Cd d. Half an electron was taken from Cl 3p.", "The radius was scanned on a coarser k-mesh, where plain PBEsol gives a gap of 3.36 eV. With Cl 3p's potential cut off at 1.47, 1.72 and 2.02 Å, the gap is 4.84, 5.13 and 4.96 eV, so 1.76 Å was taken, at the peak of a curve through those.", "With the correction, Cd 4d holds 19% of the top on that mesh, short of the quarter from which a shell is corrected. Correcting it too would give 5.55 eV there, in place of 5.14. That threshold is only a convention, and a like crystal may fall on its other side.", "With the correction, the projection is 81% Cl p and 19% Cd d at the valence top, and 58% Cd s, 23% Cl s and 18% Cl p at the conduction bottom.", "Band gap in r²SCAN+rVV10 itself, by our DFT code in the ground state: 4.11 eV, indirect, from the zone-boundary point k = (0, 0.5, 1) to Γ."]}, "run_times": {"this_calculation": ["VASP, PBEsol-1/2 ground state and band-edge search, with the coarser runs that choose the correction (3 atoms, 196 k-points): 71 s on 16 vCPUs (AMD EPYC)."]}}